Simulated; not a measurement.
{"formula": "BaAu2SnSi", "space_group": "P4/nmm", "property": "optical response and colour of a metal", "method": {"name": "r²SCAN", "program": "dft", "known_error": "In our tests on 21 metals, its reflectance near 633 nm missed the measured one by 4 percentage points in the median, but by 19 to 28 in copper, TiN and AuAl₂, and in an earlier test by 38 in VN."}, "notes": ["The spectrum is that of independent particles, without local fields or spin–orbit coupling. The free electrons' damping isn't calculated, but taken as 0.1 eV. The transitions between bands are smeared by 0.1 eV, and their lifetimes, which would smooth peaks and dips, are left out.", "A reflectance is a flat surface's at normal incidence, and the colour is that of its mirror reflection in daylight. They and ε are means over polarisations. The film is free-standing and has that mean ε, and the sunlight is AM1.5G. The sphere is far smaller than the wavelength, and a value for a range is a mean over photon energy. The dip is the lowest clear local minimum from 390 to 750 nm, and its place is only rough.", "r²SCAN puts the filled d bands of Au too high, so any transitions from them begin too low, in a true metal by some tenths of an eV.", "The lowest plasmon is taken as the first energy at which ε₁ rises through zero with an ε₂ under 2, or under 5 if that zero is sharp. The strongest peak of energy loss can lie far higher. Over 8 eV ε₁ often grazes zero, so the plasmon can be many eV wide, and another zero could have counted. Its energy hasn't been tested against measurement."], "values": {"unscreened_plasma_energy_of_free_electrons_eV": 5.27, "least_unscreened_plasma_energy_over_polarisations_eV": 4.55, "polarisation_of_plasmon_and_onset": "across c", "lowest_plasmon_eV": 11.85, "interband_onset_eV": null, "reflectance_percent": {"450 nm": 49, "550 nm": 50, "633 nm": 46, "650 nm": 48}, "permittivity_at_633_nm": {"ε1": -1.8, "ε2": 13}, "dip_in_reflectance": {"wavelength_nm": 620, "reflectance_percent": 46}, "interband_ε2": {"0.5 eV": 53, "0.75 eV": 19, "1 eV": 15, "1.25 eV": 16, "1.5 eV": 19, "2 eV": 13, "3 eV": 12, "5 eV": 7.4}, "plasmonic_quality_−ε1/ε2_at_633_nm": 0.14, "colour_CIELAB": {"L*": 75, "a*": -2, "b*": -1, "C*": 2}, "sunlight_absorbed_by_an_opaque_piece_percent": 40, "daylight_through_a_10_nm_film_percent": 32, "width_of_hyperbolic_range_eV": 0.0, "absorption_of_a_small_sphere_in_water_um2_per_um3": {"400 to 700 nm": 19, "700 to 1350 nm": 8.0}, "mean_interband_ε2_from_800_to_2500_nm": 20}, "structure": {"origin_choice": 2, "cell": {"a": 4.624, "c": 11.034}, "sites": [["Ba", "2c", 0.25, 0.25, 0.2342], ["Au", "2a", 0.75, 0.25, 0], ["Au", "2c", 0.25, 0.25, 0.661], ["Sn", "2b", 0.75, 0.25, 0.5], ["Si", "2c", 0.25, 0.25, 0.8864]], "relaxed_in": "r²SCAN", "starting_structure": "a calculated one from the Open Quantum Materials Database"}, "ground_state": {"method": "r²SCAN", "program": "dft", "energy_above_hull_meV_per_atom": 21, "magnetic_order": "none"}, "notes_on_the_results": {"notes": ["The free electrons' plasma energy is 5.27 eV (5.6 across c and 4.5 along c). The plasmon is given for light polarised across c, where the crystal conducts best. That polarisation's ε₁ first rises through zero at 4.71 eV, but with an ε₂ of 5.0 that is too damped to count as a plasmon. With such a loss a zero counts only if its width is under a fifth of its energy, and this one's width is 4.00 eV. The lowest zero that is sharp, or has little loss, is the plasmon at 11.85 eV.", "For light polarised across c, the ε₂ of the transitions between bands is already over 1 at 0.3 eV, the lowest energy that is looked at, so no onset is given. A clear window, in which it stays under 1 just above the plasmon, is looked for only where the plasmon lies under 5 eV.", "At 633 nm, by axis, ε is −3.4 + 17i across c and 1.4 + 5.8i along c. Depending on the polarisation, it reflects 55% across c and 29% along c, a contrast of 26 points.", "Between 0.5 and 5 eV, a small sphere of it in water absorbs with its most prominent peak at 4.32 eV, where its cross-section for each volume is 70 μm² per μm³ and ε is −1.9 + 4.7i for the polarisation that absorbs most. The sphere's plasmon needs ε₁ near −3.5 and a small ε₂.", "From 3.36 eV to 4.71 eV, ε₁ is negative for one polarisation and positive for another, and that is the widest of several such stretches. But to count as hyperbolic it has to be larger in size than ε₂ in both, and no such range is 0.05 eV wide. Within that stretch it comes nearest at 4.32 eV, where ε is −1.9 + 4.7i across c and 2.7 + 9.1i along c."]}, "run_times": {"this_property": ["r²SCAN single point with independent-particle optics (10 atoms, 256 k-points, 128-point k-mesh for the optics, 145 bands, k·p interpolation between the k-points): 87 s on 4 vCPUs (AMD EPYC)."]}}